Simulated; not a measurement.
{"material": "amorphous AlHoO₃ on monolayer MoSe₂", "family": "amorphous insulators on monolayer channels", "design": {"channel": "MoSe2", "host": "Al", "guest": "Ho", "share": 0.5, "nitrogen": 0}, "what": "one periodic stack of amorphous AlHoO₃ and monolayer MoSe₂, with two interfaces", "formula": "Al26Ho26Mo12H8O82Se24", "method": "A stack is periodic, with one perfect trigonal prismatic sheet of 12 formula units between the two faces of a film of the insulator. The film was melted and quenched alone by the learned potential PET-MAD, with every mass set to 25 u, and four hydrogens on each face, which extra anions balance (two H₂O in an oxide). Restraints kept it within 21 Å, the anions apart, and each hydrogen on an anion near its face. That potential, with D3's dispersion, laid the sheet on the film and set the stack's height. Then r²SCAN+rVV10 relaxed its atoms for up to about eight steps at Γ, and r²SCAN at one other k-point lined up the sheet and the film's middle by the potentials at their atoms. The insulator's edges are medians over 6 cells of the glass alone, which PET-MAD quenched and r²SCAN relaxed. They are from PBE0 with 1/ε∞ of exact exchange, in one snapshot of PET-MAD's zero-point and 300 K vibrations. The sheet is cut from the 2H crystal, as r²SCAN+rVV10 relaxes that. Its edges are the free sheet's in HSE06, each moved as spin–orbit coupling moves r²SCAN's. The code is our DFT code, but for the crystal, the spin–orbit shifts and the glass's ε∞, which are VASP's.", "check_against_measurements": {"summary": "This method failed its check, against 20 barriers for holes by photoemission on MoS₂ and WS₂ of one or more layers. A change of insulator was 1.31 eV off (root mean square), where 0.5 was allowed and predicting no change gives 1.28. The values were 1.0 eV off, and the worst, one each of TiO₂ and ZnO, 2.5 eV. Three changes of channel on silica were 0.95 eV off, against 0.57. Six conduction edges by internal photoemission were from 0.4 eV too low to 1.4 eV too high. These figures are from before hydrogen was tethered to the anions in the melt. The channel's gap, which the barrier for electrons subtracts, is unchecked, as are the density, the permittivity and the bonds.", "properties": {}}, "known_limit": "Where our DFT code holds a lanthanide's 4f shell in the core, it uses pslibrary's PAW files with an added f projector. That projector was set by agreement with VASP, so a repeat in VASP isn't wholly independent.", "caveats": ["The barriers rest on the dipoles of the film's faces, which the potential and the assumed amount of hydrogen set, and the standard errors leave that out. The potential feels no long-range field, and nothing keeps a film unpolarised. So a stack's barriers are for the film's middle, between faces whose own can differ by 2 eV. An insulator that is grown on a sheet may meet it quite differently, and its screening of the sheet's gap isn't included.", "A stack has a gap if r²SCAN gives it over 0.3 eV at its one k-point. The others are averaged in, and the mean is unsound if they are the majority.", "The learned potential treated Ho as Y. DFT has Ho with its 4f shell in the core, so the edges leave out any 4f levels.", "By our own rule, a cell is partly crystallised if its cations' strongest Bragg peak is over half a perfect crystal's. Glassy ones have 0.15 to 0.4 of it, and some lie between.", "The hybrid's gaps of these glasses can miss those of real films by about 2 eV either way. Silica's is 9.9 eV against a measured 8.9 (Afanas'ev and Stesmans, 2000).", "The quick quench leaves defects in some films, such as molecules of water, or silicon with under four anions."], "this_stack": {"electron_barrier_ev": 2.585, "hole_barrier_ev": 1.987, "r2scan_gap_at_one_k_point_ev": 1.984}, "mean_of_all_stacks": {"electron_barrier_ev": 2.494, "hole_barrier_ev": 2.077, "percent_with_a_gap": 100.0}, "partly_crystallised": false, "strongest_bragg_peak_of_the_cations": 0.182, "closest_pair_across_without_hydrogen": {"atoms": "Se–O", "angstrom": 2.86}, "hydrogens_on_no_anion": 0, "oxygens_with_two_or_more_hydrogens": 0, "quench_ps": 14.4, "structure_from_learned_potential": {"lattice_angstrom": [[11.46, 0.0, 0.0], [-5.73, 9.924, 0.0], [0.0, 0.0, 25.782]], "sites_fractional": [["Mo", 0.1754, 0.6814, 0.0597], ["Se", 0.8436, 0.3483, 0.9951], ["Se", 0.8393, 0.3477, 0.1223], ["Mo", 0.3428, 0.0145, 0.0595], ["Se", 0.0085, 0.6817, 0.9955], ["Se", 0.0078, 0.6803, 0.123], ["Mo", 0.1755, 0.1806, 0.0613], ["Se", 0.8417, 0.8471, 0.9957], ["Se", 0.8409, 0.8476, 0.1244], ["Mo", 0.342, 0.5133, 0.0606], ["Se", 0.0114, 0.1815, 0.9966], ["Se", 0.0078, 0.1805, 0.125], ["Mo", 0.5092, 0.847, 0.0584], ["Se", 0.1755, 0.5135, 0.9961], ["Se", 0.1745, 0.5154, 0.1245], ["Mo", 0.5086, 0.3475, 0.0605], ["Se", 0.1742, 0.0145, 0.9963], ["Se", 0.1757, 0.0125, 0.1247], ["Mo", 0.6751, 0.6805, 0.0601], ["Se", 0.341, 0.3465, 0.9968], ["Se", 0.3422, 0.3473, 0.1253], ["Mo", 0.8439, 0.0145, 0.0597], ["Se", 0.5075, 0.6779, 0.9955], ["Se", 0.5085, 0.6817, 0.1236], ["Mo", 0.6746, 0.1818, 0.0585], ["Se", 0.3415, 0.8474, 0.9947], ["Se", 0.3446, 0.8483, 0.1224], ["Mo", 0.8405, 0.5148, 0.0591], ["Se", 0.5077, 0.1818, 0.9951], ["Se", 0.5089, 0.1801, 0.1239], ["Mo", 0.0074, 0.8473, 0.0602], ["Se", 0.6735, 0.5137, 0.9955], ["Se", 0.6755, 0.5147, 0.1245], ["Mo", 0.0086, 0.347, 0.0602], ["Se", 0.6772, 0.0146, 0.9949], ["Se", 0.6755, 0.0159, 0.1217], ["O", 0.3564, 0.5719, 0.3766], ["Al", 0.6549, 0.8831, 0.7749], ["Ho", 0.0957, 0.5676, 0.2505], ["O", 0.3749, 0.2738, 0.6188], ["Ho", 0.3587, 0.9107, 0.4632], ["Al", 0.5477, 0.822, 0.5465], ["Al", 0.0243, 0.5484, 0.6348], ["Ho", 0.4603, 0.1744, 0.6859], ["Al", 0.5177, 0.913, 0.2771], ["Al", 0.1951, 0.2218, 0.7425], ["O", 0.7814, 0.5932, 0.5581], ["O", 0.7385, 0.6433, 0.7091], ["O", 0.4864, 0.2347, 0.516], ["O", 0.1507, 0.9469, 0.2691], ["O", 0.0143, 0.7813, 0.7682], ["O", 0.2032, 0.7513, 0.2109], ["O", 0.2295, 0.9246, 0.6024], ["O", 0.398, 0.1831, 0.3779], ["Ho", 0.0061, 0.7914, 0.5964], ["O", 0.6894, 0.7755, 0.5568], ["O", 0.5181, 0.5169, 0.5038], ["O", 0.8316, 0.0102, 0.7729], ["O", 0.885, 0.8658, 0.6465], ["O", 0.0271, 0.8295, 0.4331], ["Al", 0.6162, 0.9785, 0.6687], ["O", 0.7518, 0.692, 0.4599], ["O", 0.5937, 0.4576, 0.7904], ["O", 0.8715, 0.6338, 0.3682], ["O", 0.7943, 0.31, 0.3529], ["Ho", 0.5519, 0.6473, 0.4215], ["O", 0.2709, 0.7507, 0.4066], ["O", 0.4023, 0.6802, 0.5741], ["O", 0.7591, 0.3486, 0.5531], ["Ho", 0.1117, 0.1144, 0.2765], ["Al", 0.2041, 0.4051, 0.3558], ["Al", 0.2867, 0.6836, 0.3466], ["Al", 0.0464, 0.1487, 0.3897], ["O", 0.6067, 0.8408, 0.7072], ["O", 0.6802, 0.7473, 0.7883], ["O", 0.5491, 0.9308, 0.8025], ["Ho", 0.8557, 0.0151, 0.5915], ["O", 0.0309, 0.9503, 0.5429], ["Ho", 0.5901, 0.3704, 0.5842], ["O", 0.5752, 0.3318, 0.3057], ["Al", 0.2286, 0.6425, 0.5623], ["Ho", 0.3524, 0.4647, 0.5579], ["O", 0.416, 0.9827, 0.2747], ["O", 0.2427, 0.5387, 0.2953], ["O", 0.5546, 0.8087, 0.477], ["Ho", 0.3526, 0.6712, 0.6872], ["Ho", 0.6396, 0.1531, 0.5202], ["O", 0.1785, 0.4866, 0.5268], ["O", 0.2686, 0.4423, 0.6429], ["Al", 0.0922, 0.3263, 0.645], ["O", 0.9182, 0.5681, 0.4697], ["Ho", 0.5742, 0.1612, 0.3503], ["O", 0.8838, 0.5431, 0.2467], ["O", 0.6419, 0.3728, 0.6702], ["Ho", 0.1885, 0.9573, 0.7996], ["O", 0.0157, 0.5881, 0.569], ["Ho", 0.9878, 0.1293, 0.8305], ["O", 0.6293, 0.9064, 0.6081], ["O", 0.5886, 0.6194, 0.2986], ["Ho", 0.1157, 0.5725, 0.4561], ["Al", 0.6843, 0.6446, 0.5212], ["O", 0.0993, 0.0486, 0.7558], ["O", 0.8735, 0.773, 0.2853], ["O", 0.8228, 0.4482, 0.7484], ["Al", 0.4029, 0.413, 0.6653], ["O", 0.6585, 0.0361, 0.3113], ["O", 0.8918, 0.1604, 0.3892], ["Ho", 0.725, 0.8466, 0.2999], ["O", 0.9694, 0.3415, 0.2337], ["O", 0.0406, 0.2166, 0.5926], ["Al", 0.4173, 0.5731, 0.3078], ["O", 0.5848, 0.0726, 0.4371], ["Al", 0.0696, 0.9662, 0.4742], ["O", 0.6137, 0.1079, 0.715], ["Ho", 0.0424, 0.2534, 0.5043], ["O", 0.0821, 0.4616, 0.3787], ["Al", 0.3968, 0.9504, 0.6029], ["O", 0.8889, 0.166, 0.8874], ["Ho", 0.2757, 0.116, 0.5591], ["O", 0.0772, 0.2545, 0.3235], ["O", 0.7995, 0.0947, 0.6619], ["O", 0.3401, 0.3827, 0.3128], ["O", 0.4755, 0.5617, 0.7095], ["O", 0.1793, 0.7402, 0.3121], ["O", 0.9, 0.0339, 0.2651], ["O", 0.1916, 0.2998, 0.4133], ["O", 0.9341, 0.6185, 0.6613], ["O", 0.996, 0.0629, 0.4533], ["O", 0.8006, 0.0871, 0.5198], ["O", 0.6509, 0.2256, 0.809], ["O", 0.0984, 0.0192, 0.8626], ["O", 0.4294, 0.8959, 0.6619], ["O", 0.529, 0.5198, 0.6151], ["Al", 0.8787, 0.6718, 0.4336], ["O", 0.1887, 0.3041, 0.8001], ["Ho", 0.6517, 0.7223, 0.6421], ["O", 0.4718, 0.9403, 0.5425], ["Al", 0.5435, 0.0686, 0.7803], ["O", 0.9799, 0.3892, 0.6568], ["Al", 0.8678, 0.5095, 0.5323], ["Al", 0.2472, 0.8701, 0.2596], ["Ho", 0.0509, 0.832, 0.3451], ["O", 0.246, 0.27, 0.5177], ["O", 0.9431, 0.3506, 0.4649], ["O", 0.5205, 0.4477, 0.3963], ["Al", 0.7832, 0.5198, 0.6948], ["O", 0.7007, 0.8345, 0.382], ["Al", 0.4495, 0.3364, 0.343], ["Al", 0.6031, 0.592, 0.7563], ["Al", 0.917, 0.3282, 0.3982], ["Al", 0.1377, 0.4054, 0.7657], ["O", 0.2159, 0.5693, 0.7482], ["O", 0.5951, 0.8604, 0.2302], ["Ho", 0.3821, 0.2813, 0.4514], ["Al", 0.6853, 0.3805, 0.7899], ["O", 0.5013, 0.1296, 0.6078], ["O", 0.2492, 0.0355, 0.4764], ["O", 0.3844, 0.054, 0.7671], ["Ho", 0.8364, 0.2461, 0.717], ["Ho", 0.8708, 0.1942, 0.2978], ["O", 0.0871, 0.2763, 0.712], ["Ho", 0.7364, 0.5391, 0.3051], ["O", 0.0652, 0.0289, 0.3533], ["O", 0.3498, 0.2817, 0.7146], ["O", 0.4501, 0.762, 0.3122], ["O", 0.9683, 0.3204, 0.7916], ["Ho", 0.7377, 0.9863, 0.4392], ["O", 0.2278, 0.7429, 0.5114], ["O", 0.1989, 0.6463, 0.631], ["Ho", 0.8873, 0.8655, 0.7333], ["H", 0.6474, 0.9169, 0.2018], ["H", 0.9266, 0.8129, 0.2546], ["H", 0.8796, 0.5836, 0.2144], ["H", 0.9112, 0.3299, 0.2046], ["H", 0.9885, 0.6888, 0.7611], ["H", 0.9319, 0.3461, 0.8201], ["H", 0.8147, 0.156, 0.9084], ["H", 0.1057, 0.0119, 0.8998]]}, "structure_after_r2scan": {"lattice_angstrom": [[11.46, 0.0, 0.0], [-5.73, 9.924, 0.0], [0.0, 0.0, 25.782]], "sites_fractional": [["Mo", 0.1942, 0.7235, 0.0601], ["Se", 0.8612, 0.3894, 0.9947], ["Se", 0.8601, 0.3904, 0.1229], ["Mo", 0.3617, 0.056, 0.0599], ["Se", 0.0283, 0.7241, 0.9951], ["Se", 0.0269, 0.723, 0.124], ["Mo", 0.1946, 0.2234, 0.0604], ["Se", 0.8609, 0.8901, 0.9951], ["Se", 0.8601, 0.8892, 0.1244], ["Mo", 0.3604, 0.5555, 0.0599], ["Se", 0.0295, 0.2231, 0.9955], ["Se", 0.0277, 0.2229, 0.1248], ["Mo", 0.5271, 0.8889, 0.0596], ["Se", 0.1941, 0.5563, 0.9956], ["Se", 0.1928, 0.5556, 0.1244], ["Mo", 0.5275, 0.3894, 0.0599], ["Se", 0.1942, 0.0564, 0.9959], ["Se", 0.1942, 0.0556, 0.1247], ["Mo", 0.6938, 0.7228, 0.0594], ["Se", 0.3605, 0.3892, 0.9956], ["Se", 0.3615, 0.3899, 0.1248], ["Mo", 0.8623, 0.0569, 0.0597], ["Se", 0.5265, 0.7219, 0.9951], ["Se", 0.5268, 0.7217, 0.1239], ["Mo", 0.6935, 0.2231, 0.0592], ["Se", 0.3608, 0.8894, 0.9953], ["Se", 0.3615, 0.8891, 0.1244], ["Mo", 0.8607, 0.5572, 0.0589], ["Se", 0.5268, 0.2228, 0.9951], ["Se", 0.5279, 0.2228, 0.1244], ["Mo", 0.0266, 0.8892, 0.0599], ["Se", 0.6932, 0.556, 0.9949], ["Se", 0.6949, 0.557, 0.1241], ["Mo", 0.0275, 0.3886, 0.0596], ["Se", 0.6942, 0.0558, 0.9954], ["Se", 0.6947, 0.0573, 0.1235], ["O", 0.354, 0.5641, 0.3776], ["Al", 0.6516, 0.8724, 0.7732], ["Ho", 0.0946, 0.5622, 0.2533], ["O", 0.3731, 0.2577, 0.6187], ["Ho", 0.3521, 0.8997, 0.4644], ["Al", 0.5433, 0.8094, 0.5465], ["Al", 0.0181, 0.5335, 0.6348], ["Ho", 0.4561, 0.162, 0.6837], ["Al", 0.5129, 0.9096, 0.2802], ["Al", 0.1908, 0.2096, 0.7408], ["O", 0.773, 0.5776, 0.5585], ["O", 0.735, 0.6305, 0.708], ["O", 0.4778, 0.2199, 0.517], ["O", 0.1383, 0.9314, 0.2688], ["O", 0.0105, 0.7726, 0.762], ["O", 0.2054, 0.7436, 0.2127], ["O", 0.2273, 0.9171, 0.6046], ["O", 0.3964, 0.1759, 0.3799], ["Ho", 0.0045, 0.7797, 0.5975], ["O", 0.6842, 0.7623, 0.5567], ["O", 0.5115, 0.5049, 0.5034], ["O", 0.8277, 0.0034, 0.7709], ["O", 0.8799, 0.8502, 0.645], ["O", 0.0217, 0.817, 0.4319], ["Al", 0.6134, 0.9661, 0.6675], ["O", 0.7463, 0.6792, 0.4601], ["O", 0.5918, 0.4492, 0.7902], ["O", 0.8621, 0.6225, 0.3678], ["O", 0.7895, 0.2978, 0.3568], ["Ho", 0.5485, 0.6385, 0.4227], ["O", 0.2662, 0.7396, 0.4085], ["O", 0.3988, 0.6675, 0.5752], ["O", 0.7526, 0.3354, 0.5527], ["Ho", 0.098, 0.0975, 0.2788], ["Al", 0.2009, 0.3945, 0.3566], ["Al", 0.284, 0.6746, 0.3485], ["Al", 0.0424, 0.1364, 0.3916], ["O", 0.6089, 0.8293, 0.7053], ["O", 0.6809, 0.7392, 0.7863], ["O", 0.5424, 0.9157, 0.8002], ["Ho", 0.8494, 0.9993, 0.5899], ["O", 0.0263, 0.9325, 0.543], ["Ho", 0.5849, 0.3577, 0.5837], ["O", 0.5764, 0.3266, 0.3083], ["Al", 0.2263, 0.6304, 0.5625], ["Ho", 0.3476, 0.4523, 0.5575], ["O", 0.4092, 0.9773, 0.2789], ["O", 0.2388, 0.5293, 0.2964], ["O", 0.5501, 0.7971, 0.4773], ["Ho", 0.3501, 0.6567, 0.6845], ["Ho", 0.6318, 0.138, 0.5226], ["O", 0.1759, 0.4754, 0.5267], ["O", 0.2637, 0.4267, 0.6416], ["Al", 0.0868, 0.3114, 0.6435], ["O", 0.9148, 0.5578, 0.4698], ["Ho", 0.5726, 0.1557, 0.3541], ["O", 0.8894, 0.5519, 0.2472], ["O", 0.6327, 0.3615, 0.6689], ["Ho", 0.1808, 0.9445, 0.7953], ["O", 0.0076, 0.5771, 0.5698], ["Ho", 0.9839, 0.1174, 0.8278], ["O", 0.6265, 0.8948, 0.6069], ["O", 0.5844, 0.6123, 0.2977], ["Ho", 0.1117, 0.5624, 0.4575], ["Al", 0.6784, 0.6309, 0.5213], ["O", 0.0914, 0.0363, 0.7529], ["O", 0.8647, 0.7675, 0.2864], ["O", 0.8068, 0.4186, 0.747], ["Al", 0.4004, 0.3996, 0.6641], ["O", 0.6531, 0.0287, 0.3162], ["O", 0.8899, 0.1504, 0.3911], ["Ho", 0.7142, 0.8378, 0.3014], ["O", 0.9448, 0.3386, 0.2386], ["O", 0.0343, 0.201, 0.5913], ["Al", 0.4134, 0.5635, 0.3088], ["O", 0.5785, 0.0613, 0.4389], ["Al", 0.0648, 0.9517, 0.4744], ["O", 0.612, 0.0965, 0.7142], ["Ho", 0.0378, 0.2399, 0.5047], ["O", 0.0792, 0.4512, 0.3801], ["Al", 0.3931, 0.9381, 0.6033], ["O", 0.8838, 0.139, 0.8892], ["Ho", 0.2702, 0.1042, 0.5583], ["O", 0.0731, 0.2442, 0.3236], ["O", 0.7974, 0.0806, 0.66], ["O", 0.3386, 0.3757, 0.3145], ["O", 0.473, 0.5503, 0.7077], ["O", 0.174, 0.731, 0.3139], ["O", 0.8897, 0.0246, 0.2671], ["O", 0.1886, 0.2882, 0.4136], ["O", 0.9315, 0.6047, 0.6638], ["O", 0.9954, 0.0528, 0.455], ["O", 0.7931, 0.0729, 0.5191], ["O", 0.6273, 0.2048, 0.8114], ["O", 0.0922, 0.0072, 0.8581], ["O", 0.4265, 0.8802, 0.6613], ["O", 0.5234, 0.5067, 0.6135], ["Al", 0.8728, 0.6594, 0.4334], ["O", 0.1837, 0.2912, 0.7984], ["Ho", 0.6487, 0.709, 0.6408], ["O", 0.465, 0.9257, 0.5425], ["Al", 0.533, 0.052, 0.7783], ["O", 0.9734, 0.3732, 0.6556], ["Al", 0.8616, 0.4967, 0.5323], ["Al", 0.2424, 0.862, 0.2615], ["Ho", 0.0401, 0.8178, 0.3449], ["O", 0.2411, 0.2578, 0.5183], ["O", 0.9429, 0.3424, 0.4671], ["O", 0.5157, 0.4392, 0.398], ["Al", 0.7765, 0.5033, 0.6951], ["O", 0.6941, 0.8242, 0.3829], ["Al", 0.4476, 0.3286, 0.3446], ["Al", 0.6004, 0.5818, 0.7551], ["Al", 0.915, 0.3186, 0.4008], ["Al", 0.1342, 0.3938, 0.7642], ["O", 0.2138, 0.5561, 0.745], ["O", 0.5971, 0.8701, 0.2313], ["Ho", 0.3787, 0.2726, 0.4525], ["Al", 0.6702, 0.359, 0.7892], ["O", 0.5053, 0.1168, 0.6074], ["O", 0.2443, 0.0221, 0.4766], ["O", 0.3744, 0.0362, 0.7619], ["Ho", 0.8353, 0.229, 0.7159], ["Ho", 0.8657, 0.1857, 0.301], ["O", 0.0812, 0.2626, 0.7106], ["Ho", 0.7315, 0.5344, 0.304], ["O", 0.0566, 0.015, 0.3542], ["O", 0.3462, 0.2692, 0.7138], ["O", 0.4468, 0.7546, 0.3126], ["O", 0.9655, 0.3102, 0.7909], ["Ho", 0.7257, 0.9771, 0.439], ["O", 0.2226, 0.7318, 0.5128], ["O", 0.1928, 0.6302, 0.6306], ["Ho", 0.8793, 0.8539, 0.731], ["H", 0.663, 0.9403, 0.2094], ["H", 0.9204, 0.8115, 0.2565], ["H", 0.9065, 0.6221, 0.2224], ["H", 0.8779, 0.3433, 0.2171], ["H", 0.9993, 0.693, 0.7446], ["H", 0.9294, 0.352, 0.8131], ["H", 0.7942, 0.1213, 0.8962], ["H", 0.1033, 0.0045, 0.8951]]}, "definitions": "The barrier for holes is the channel's valence edge less the insulator's, and that for electrons is the insulator's conduction edge less the channel's. By our own rule, the glass's valence edge passes over one filled level for every 20 anions, which in oxides usually puts it 0.2 to 0.7 eV under the highest, and with nitrogen can put it further. Its conduction edge passes over up to as many empty levels that are spread over fewer than ten atoms.", "run_times": ["r²SCAN and HSE06 on the channel in our DFT code, 2 runs (3 to 12 atoms): 10 to 58 s each on 16 vCPUs (AMD EPYC).", "melt, quench and vibrations of the glass with PET-MAD, 6 runs (110 atoms): 1,949 to 2,790 s each on 4 vCPUs (AMD EPYC).", "r²SCAN relaxation of the glass in our DFT code, 6 runs (110 atoms): 90 to 721 s each on 16 vCPUs (AMD EPYC, Intel Xeon).", "levels of the glass in our DFT code, once with HSE06 and twice with dielectric-dependent PBE0, 6 runs (110 atoms): 188 to 344 s each on 16 vCPUs (AMD EPYC).", "melt and quench of the film with PET-MAD, 16 runs (142 atoms): 1,710 to 2,737 s each on 4 vCPUs (AMD EPYC).", "relaxation of the sheet on the film with PET-MAD and D3, 16 runs (178 atoms): 414 to 959 s each on 4 vCPUs (AMD EPYC).", "r²SCAN+rVV10 relaxation of the stack in our DFT code, 16 runs (178 atoms): 90 to 227 s each on 16 vCPUs (AMD EPYC, Intel Xeon)."]}